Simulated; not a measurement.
{"property": "hyperfine couplings of a paramagnetic defect, as ESR and ENDOR would see them", "host": "hexagonal La₂O₃", "formula": "La2O3", "defect": "Sr on a site of La next to Y on a site of La", "symbol": "Sr_La–Y_La", "charge": 0, "spin_S": "1/2", "method": "Every coupling is calculated by DFT, and not measured, in the plane-wave PAW program VASP 6.6.1 (a patched build), with the tensors as in Szász, Hornos, Marsman and Gali (Phys. Rev. B 88, 075202). Each is under its method's name: the screened hybrid HSE06; DD-PBE0, an unscreened hybrid with a share of 1/ε∞ = 0.225 of exact exchange (with ε∞ from r²SCAN in our DFT code); the meta-GGA r²SCAN; or the GGA PBEsol. With less exact exchange a trapped carrier tends to spread further. The cell has 120 sites, on r²SCAN's lattice from our DFT code, with the Γ point alone, a cutoff of 400 eV and the PAW files La_GW, O, Sr_sv_GW and Y_sv. The starting structure and the spin came from an earlier search over sites, shapes and spins, in r²SCAN and HSE06 in our DFT code. HSE06 relaxed it at that spin, aiming at forces under 0.05 eV/Å. Each method was then made self-consistent at that one structure and spin, from HSE06's orbitals. The contact term includes VASP's perturbative term for the core's polarisation at O, which VASP finds with a GGA's potential in every method. It leaves out the frozen core's polarisation at La, Sr and Y. No quadrupole coupling is given for La, as the field gradient there depends too much on the PAW file or on spin–orbit coupling. The calculation is scalar-relativistic, with no spin–orbit coupling, and so has no g shift and no orbital term. It has no vibrations either. Nuclear spins, moments and abundances are from EasySpin's table, after Stone (IAEA INDC(NDS)-0658 and 0650).", "lab_check": "For nuclei other than transition-metal guests' own, the method passed its check against 73 measured couplings of 45 centres: HSE06's median error in a coupling's size was 7%, with 65 within 30%. DD-PBE0's was 7%, r²SCAN's 10% and PBEsol's 19%. HSE06's median error in 16 measured quadrupole couplings' sizes was 8%, and 58 of 71 centres had the point group of their source's model. Signs weren't checked, and many of the measured values were read from abstracts or from others' tables. Another 8 measured centres have no finished calculation.", "known_error": "In tests in HSE06 on a few centres, the largest coupling of the atom with the most spin changed by up to 7% in a cell twice as large (5 centres, in SiC, AlN, Si₃N₄ and HfO₂), by up to 3% with a higher cutoff and finer grids (9 centres), and by under 1% when relaxed further (10). In the first two of those tests, weaker couplings changed by up to 11% and 6%. All of those were at the Γ point. For five more centres in smaller cells of InGaZnO₄, In₂O₃ and ZnO, three of them at a mean-value point, the higher cutoff and finer grids changed none by over 4%. In narrower gaps the spin reaches further, and the errors are larger: for Se⁺ in Si, in PBEsol, 512 sites on a mesh changed the nearest Si's coupling by about 20%, and a weaker one by over a factor of two. Each PAW file was tested on a few small radicals or free ions, against all-electron X2C in PySCF in the same functional, with the coupling's operator by our own code. Each isotope below has VASP's error in a for the worst test with s-like spin, and for the worst with pure p or d spin, whose a comes from polarisation alone, where there was such a test. Those errors are percentages of the all-electron HSE06 value, and a positive one lies on the side away from zero. With p or d spin, much of r²SCAN's and PBEsol's difference from HSE06 in a is this error in the core's treatment, so b and the atoms' spins compare the functionals more fairly. The field gradients weren't tested in that way. Quadrupole couplings of B, Zn, Ga, Ge and In may be somewhat off. Searching 61 defects again, with three times the random moves, found a lower state at 7 of their 183 stable charges (4%).", "definitions": "Couplings are for H = S·A·I, with the state's whole spin S, and include the sign of the isotope's magnetic moment. The isotropic part a is the contact term. The axial part b is half of the dipolar principal value of largest size, so an axial tensor has a + 2b along its axis and a − b across it. At g = 2, 28.0 MHz splits a line by 1 mT. Vzz is the electric field gradient's principal value of largest size, and η is |Vxx − Vyy|/|Vzz|. In the methods other than HSE06, b and Vzz are from the principal values whose axes lie nearest to HSE06's. An atom's spin is the net spin, in electrons, of all the space that is nearer to it than to any other atom, so a vacancy's is shared among its neighbours. The parts by angular momentum are those within its PAW sphere, which misses much of a diffuse orbital and can take in some of a neighbour's. Places are in Å from the defect's middle. They and the axes are in the Cartesian frame of the primitive cell below. A small v is a vacancy.", "notes": ["The search met a lower state, at this charge or another, in which the host had rearranged further or another defect had formed. That state wasn't taken as a start."], "structure_in_HSE06": {"in_words": "One Sr lies on a 7-fold site of La, with 7 O at 2.42 to 2.88 Å. One Y lies on a 7-fold site of La, with 6 O at 2.21 to 2.47 Å. Those two atoms are 4.10 Å apart.", "atoms_as_element_x_y_z_spin": ["Sr -0.97 -1.80 0.06 -0.01", "Y 0.97 1.80 -0.06 -0.01", "O -0.93 2.78 -0.64 0.00", "O 2.94 2.72 -0.59 0.00", "O 1.00 -0.41 -0.35 0.38", "O 1.00 1.67 -2.34 0.00", "O -0.95 -4.12 -0.61 0.00", "O -0.55 0.56 1.34 0.60", "O -2.97 -0.59 -0.58 0.00", "O 0.99 3.73 1.48 0.00", "O -0.93 -1.76 -2.45 0.00", "O -3.03 -2.94 1.65 0.00", "O 1.16 -2.97 1.61 0.00", "O 3.14 0.48 1.70 0.00", "O -0.94 -1.73 3.64 0.00", "La -0.95 2.81 -3.08 0.00", "La 2.98 2.74 -3.05 0.00", "La -0.95 -4.03 3.07 0.00", "La -0.87 2.81 3.07 0.00", "La -0.96 5.05 0.04 0.00", "La 3.00 5.00 0.05 0.00", "La -3.01 -0.73 3.08 0.00", "La -0.95 -4.03 -3.02 0.00", "La 0.99 -0.58 -3.03 0.00", "La 1.10 -0.65 3.04 -0.01"]}, "spin_on_all_atoms_by_element": {"HSE06": {"La": 0.0, "O": 1.02, "Sr": -0.01, "Y": -0.01}, "DD-PBE0": {"La": 0.0, "O": 1.02, "Sr": -0.01, "Y": -0.01}, "r²SCAN": {"La": 0.0, "O": 1.02, "Sr": -0.01, "Y": -0.01}, "PBEsol": {"La": 0.01, "O": 1.01, "Sr": 0.0, "Y": -0.01}}, "isotopes": {"⁸⁹Y": {"I": "1/2", "γ/2π_MHz/T": -2.095, "natural_abundance_percent": 100.0, "tests_on_radicals": {"with pure d spin": "none", "with s-like spin": {"all_electron_a_in_HSE06_MHz": -782, "VASP's_error_percent": {"HSE06": 3, "r²SCAN": 4, "PBEsol": 3}}, "VASP's_error_in_b_in_HSE06_percent": 8}}, "⁸⁷Sr": {"I": "9/2", "γ/2π_MHz/T": -1.851, "Q_barn": 0.305, "natural_abundance_percent": 7.0, "tests_on_radicals": {"with s-like spin": {"all_electron_a_in_HSE06_MHz": -405, "VASP's_error_percent": {"HSE06": -2, "r²SCAN": 24, "PBEsol": -1}}, "VASP's_error_in_b_in_HSE06_percent": 8}}, "¹⁷O": {"I": "5/2", "γ/2π_MHz/T": -5.774, "Q_barn": -0.0256, "natural_abundance_percent": 0.038, "tests_on_radicals": {"with s-like spin": {"all_electron_a_in_HSE06_MHz": -275, "VASP's_error_percent": {"HSE06": 3, "r²SCAN": 15, "PBEsol": 6}}, "with pure p spin": {"all_electron_a_in_HSE06_MHz": -58.8, "VASP's_error_percent": {"HSE06": 5, "r²SCAN": 69, "PBEsol": 19}}, "VASP's_error_in_b_in_HSE06_percent": 2}}, "¹³⁹La": {"I": "7/2", "γ/2π_MHz/T": 6.061, "Q_barn": 0.2, "natural_abundance_percent": 99.91, "tests_on_radicals": {"with pure d spin": "none", "with s-like spin": {"all_electron_a_in_HSE06_MHz": 2920, "VASP's_error_percent": {"HSE06": -8, "r²SCAN": -11, "PBEsol": -17}}, "VASP's_error_in_b_in_HSE06_percent": -2}}}, "about_the_shells": "No symmetry was imposed on the runs. The approximate point group has those of the crystal's operations that keep the nearby atoms within 0.07 Å (0.2 Å in a flexible network, if its bonds match), and the main spins and their couplings within 15%, in HSE06 or on a mesh if one was run. Spins and tensors are averaged over it, since the supercell and its k-point often have less symmetry than the defect. Where they split like nuclei by more than that, the group found is too low. A shell is the nuclei of one element that lie about as far from the defect's middle and whose principal values match within about 5% of the largest, by symmetry or by chance. Its values are their mean, and its place, neighbours and axis are those of one of them. Only the defect's own atoms, those with the most spin and the most strongly coupled are given, and none that lies nearly as close to the defect's image in the next cell. The values are for one frozen structure, whose spin can be gathered on fewer atoms than ESR finds. A real centre that hops or tunnels between like distortions shows their average, and one on another of the host's sites may differ.", "approximate_point_group": "C1", "shells": [{"nucleus": "⁸⁹Y", "count": 1, "role": "the defect's own", "place_Å": "0.97 1.80 -0.06", "from_the_nearest_atom_with_the_most_spin_Å": 2.42, "neighbours": "6 O at 2.21 to 2.47 Å", "spin_on_each_atom": {"HSE06": -0.015, "DD-PBE0": -0.014, "r²SCAN": -0.013, "PBEsol": -0.01}, "spin_in_its_sphere_in_HSE06": {"s": -0.002, "p": -0.007, "d": -0.015, "f": 0.001}, "isotropic_a_MHz": {"HSE06": 10.7, "DD-PBE0": 10.3, "r²SCAN": 9.04, "PBEsol": 7.1}, "axial_b_MHz": {"HSE06": 0.29, "DD-PBE0": 0.29, "r²SCAN": 0.28, "PBEsol": 0.21}, "principal_values_in_HSE06_MHz": [11.3, 10.5, 10.2], "axis_of_b_in_HSE06": "0.59 0.80 -0.13"}, {"nucleus": "⁸⁷Sr", "count": 1, "role": "the defect's own", "place_Å": "-0.97 -1.80 0.06", "from_the_nearest_atom_with_the_most_spin_Å": 2.72, "neighbours": "7 O at 2.42 to 2.88 Å", "spin_on_each_atom": {"HSE06": -0.007, "DD-PBE0": -0.007, "r²SCAN": -0.006, "PBEsol": -0.004}, "spin_in_its_sphere_in_HSE06": {"s": -0.004, "p": -0.001, "d": -0.005}, "isotropic_a_MHz": {"HSE06": 6.86, "DD-PBE0": 6.69, "r²SCAN": 7.31, "PBEsol": 4.46}, "axial_b_MHz": {"HSE06": 0.41, "DD-PBE0": 0.4, "r²SCAN": 0.35, "PBEsol": 0.26}, "principal_values_in_HSE06_MHz": [7.68, 6.69, 6.2], "axis_of_b_in_HSE06": "0.42 0.86 0.28", "quadrupole_coupling_eQVzz/h_MHz": {"HSE06": 53.0, "DD-PBE0": 52.8, "r²SCAN": 54.1, "PBEsol": 50.9}, "η_in_HSE06": 0.6}, {"nucleus": "¹⁷O", "count": 1, "role": "the one with the most spin in HSE06", "place_Å": "-0.55 0.56 1.34", "neighbours": "1 Y at 2.42 Å, 1 O at 2.49 Å, 3 La at 2.66 to 2.93 Å and 1 Sr at 2.72 Å", "spin_on_each_atom": {"HSE06": 0.602, "DD-PBE0": 0.593, "r²SCAN": 0.548, "PBEsol": 0.477}, "spin_in_its_sphere_in_HSE06": {"s": 0.01, "p": 0.494}, "isotropic_a_MHz": {"HSE06": -48.2, "DD-PBE0": -45.4, "r²SCAN": -74.9, "PBEsol": -27.9}, "core's_part_of_a_in_HSE06_MHz": 78.5, "axial_b_MHz": {"HSE06": -89.7, "DD-PBE0": -88.4, "r²SCAN": -81.9, "PBEsol": -68.3}, "principal_values_in_HSE06_MHz": [-228, 42.0, 41.0], "axis_of_b_in_HSE06": "-0.55 0.48 0.69", "quadrupole_coupling_eQVzz/h_MHz": {"HSE06": -10.8, "DD-PBE0": -10.6, "r²SCAN": -9.54, "PBEsol": -7.88}, "η_in_HSE06": 0.09}, {"nucleus": "¹⁷O", "count": 1, "place_Å": "1.00 -0.41 -0.35", "from_the_nearest_atom_with_the_most_spin_Å": 2.49, "neighbours": "1 Y at 2.24 Å, 1 Sr at 2.45 Å, 2 La at 2.45 to 2.68 Å and 1 O at 2.49 Å", "spin_on_each_atom": {"HSE06": 0.383, "DD-PBE0": 0.387, "r²SCAN": 0.386, "PBEsol": 0.371}, "spin_in_its_sphere_in_HSE06": {"s": 0.008, "p": 0.328}, "isotropic_a_MHz": {"HSE06": -44.6, "DD-PBE0": -42.2, "r²SCAN": -61.2, "PBEsol": -27.6}, "core's_part_of_a_in_HSE06_MHz": 52.4, "axial_b_MHz": {"HSE06": -60.0, "DD-PBE0": -60.5, "r²SCAN": -59.8, "PBEsol": -54.9}, "principal_values_in_HSE06_MHz": [-165, 15.9, 15.0], "axis_of_b_in_HSE06": "-0.64 0.26 0.72", "quadrupole_coupling_eQVzz/h_MHz": {"HSE06": -7.13, "DD-PBE0": -7.18, "r²SCAN": -6.94, "PBEsol": -6.5}, "η_in_HSE06": 0.06}, {"nucleus": "¹³⁹La", "count": 1, "place_Å": "2.99 -1.78 0.11", "from_the_nearest_atom_with_the_most_spin_Å": 4.42, "neighbours": "7 O at 2.37 to 2.76 Å", "spin_on_each_atom": {"HSE06": 0.001, "DD-PBE0": 0.001, "r²SCAN": 0.001, "PBEsol": 0.003}, "spin_in_its_sphere_in_HSE06": {"p": 0.002, "d": -0.001, "f": 0.001}, "isotropic_a_MHz": {"HSE06": 7.67, "DD-PBE0": 8.03, "r²SCAN": 10.6, "PBEsol": 3.72}, "axial_b_MHz": {"HSE06": 6.14, "DD-PBE0": 6.34, "r²SCAN": 7.69, "PBEsol": 9.25}, "principal_values_in_HSE06_MHz": [20.0, 1.68, 1.38], "axis_of_b_in_HSE06": "0.71 -0.59 0.38"}, {"nucleus": "¹³⁹La", "count": 1, "place_Å": "-0.87 2.81 3.07", "from_the_nearest_atom_with_the_most_spin_Å": 2.85, "neighbours": "7 O at 2.32 to 2.85 Å", "spin_on_each_atom": {"HSE06": 0.005, "DD-PBE0": 0.005, "r²SCAN": 0.005, "PBEsol": 0.007}, "spin_in_its_sphere_in_HSE06": {"p": 0.004, "d": -0.001, "f": 0.001}, "isotropic_a_MHz": {"HSE06": -1.48, "DD-PBE0": -1.74, "r²SCAN": 2.8, "PBEsol": -5.74}, "axial_b_MHz": {"HSE06": 10.7, "DD-PBE0": 10.7, "r²SCAN": 11.6, "PBEsol": 11.3}, "principal_values_in_HSE06_MHz": [19.9, -12.3, -12.1], "axis_of_b_in_HSE06": "-0.07 0.79 0.61"}, {"nucleus": "¹³⁹La", "count": 1, "place_Å": "0.99 -0.58 -3.03", "from_the_nearest_atom_with_the_most_spin_Å": 4.77, "neighbours": "7 O at 2.32 to 2.79 Å", "spin_on_each_atom": {"HSE06": 0.002, "DD-PBE0": 0.002, "r²SCAN": 0.002, "PBEsol": 0.003}, "spin_in_its_sphere_in_HSE06": {"p": 0.002}, "isotropic_a_MHz": {"HSE06": 8.74, "DD-PBE0": 8.86, "r²SCAN": 7.82, "PBEsol": -1.34}, "axial_b_MHz": {"HSE06": 4.76, "DD-PBE0": 4.87, "r²SCAN": 5.62, "PBEsol": 6.62}, "principal_values_in_HSE06_MHz": [18.3, 4.06, 3.9], "axis_of_b_in_HSE06": "0.00 0.05 1.00"}, {"nucleus": "¹³⁹La", "count": 1, "place_Å": "1.10 -0.65 3.03", "from_the_nearest_atom_with_the_most_spin_Å": 2.66, "neighbours": "7 O at 2.36 to 2.73 Å", "spin_on_each_atom": {"HSE06": -0.007, "DD-PBE0": -0.007, "r²SCAN": -0.007, "PBEsol": -0.006}, "spin_in_its_sphere_in_HSE06": {"p": -0.001, "d": -0.003, "f": -0.001}, "isotropic_a_MHz": {"HSE06": -15.2, "DD-PBE0": -14.6, "r²SCAN": -14.5, "PBEsol": -10.2}, "axial_b_MHz": {"HSE06": -1.04, "DD-PBE0": -1.02, "r²SCAN": -1.0, "PBEsol": -0.69}, "principal_values_in_HSE06_MHz": [-17.3, -14.8, -13.5], "axis_of_b_in_HSE06": "0.47 -0.28 0.84"}], "agreement_between_methods": {"about": "Each is against HSE06. The overlap is 1 − Σ|s − s′|/Σ(|s| + |s′|) over all atoms, and is 1 where their spins are the same. The counts and the mean are over the shells above that have a principal value of 5 MHz or more in HSE06, and the mean is of the changes' sizes, in the principal value whose axis lies nearest to that of HSE06's largest. DD-PBE0 has nearly HSE06's share of exact exchange in this host, so their agreement is little test.", "DD-PBE0": {"overlap_of_the_atoms'_spins": 0.99, "shells_with_the_same_sign_of_a": "8 of 8", "same_strongest_shell": true, "mean_change_in_the_largest_principal_value_percent": 2}, "r²SCAN": {"overlap_of_the_atoms'_spins": 0.95, "shells_with_the_same_sign_of_a": "7 of 8", "same_strongest_shell": true, "mean_change_in_the_largest_principal_value_percent": 13}, "PBEsol": {"overlap_of_the_atoms'_spins": 0.87, "shells_with_the_same_sign_of_a": "7 of 8", "same_strongest_shell": true, "mean_change_in_the_largest_principal_value_percent": 26}}, "host_crystal": {"space_group": "P-3m1", "primitive_cell_Å": ["3.9352 0.0000 0.0000", "-1.9676 3.4080 0.0000", "0.0000 0.0000 6.1270"], "supercell_matrix": [[2, 4, 0], [2, -2, 0], [-1, -2, -2]], "nearest_image_Å": 13.6}, "run_times": ["a rough start in PBEsol or PBEsol+U, an HSE06 relaxation, and the couplings in HSE06 and then in the three other methods, in VASP (120 atoms): 5,370 s on 16 vCPUs (AMD EPYC)."]}